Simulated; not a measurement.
{"film": "amorphous In–Ga–Zn oxide (In:Ga:Zn = 2:3:1)", "defect": "one added H", "method": "Plane-wave PAW DFT in VASP 6.6.1, with the potentials In_d, Ga_d_GW, Zn, O and H, at 450 eV, in a periodic amorphous cell of about 72 metal atoms, made self-consistent at the one k-point (¼, ¼, ¼). Each run begins with a rough one in PBEsol, which in a charged cell gives a BRMIX warning, as it starts from neutral atoms. Every run is a single point at a structure that r²SCAN relaxed in our DFT code, in a cell that a learned potential had quenched. A defect's structure is a minimum from a search about one site. It needn't be the lowest there, nor its charge the stable one. The cell has one defect for about 100 O, and a uniform background cancels any charge. Its O are matched to the perfect film's by the least movement, which also names any vacant site, and a distance from the defect is from the nearest of that site and its H. r²SCAN and LAK are meta-GGAs, and HSE06 is a screened hybrid. A shift is a core electron's binding energy, as XPS sees it, less its element's mean in the perfect cell. An initial-state shift has no hole, and is that of the depth of r²SCAN's 1s level, for the metals too. A shift with the hole comes from the cost in total energy of taking an electron from one atom's O 1s, In 3d, Ga 2p or Zn 2p shell and out of the cell, while the valence electrons relax, without spin, and the atoms and the other core electrons are held. That cost less the 1s level's depth is set against its mean over eight O, or two atoms of that metal, drawn at random from the perfect cell, and the difference is added to the initial-state shift. A defect's cell is aligned with the perfect one on the levels of the half of the atoms that lie furthest from the defect. The atoms described are any hydroxyl's O, the nearest metal to any H on metal and, where electrons are trapped, the nearby metal or pair of metals whose spheres gain most s electrons in r²SCAN. Beside an H, those must also match the metals that hold the electrons in our DFT code. If that leaves no O or no metal, the most changed one is added, which is that within 4 Å whose 1s level the defect moves most, up or down. In, Ga and Zn count as bonded to O within 2.65, 2.35 and 2.5 Å, and to H within 2.45, 2.2 and 2.25, and H to O within 1.3.", "film's_making": "The film is modelled by 8 cubic, periodic and stoichiometric cells of 174 atoms, with no surface and no hydrogen of their own. A learned potential cooled each from a melt, at 10 K/ps from 1,900 to 700 K, at no pressure. r²SCAN relaxed the cells to zero pressure, though a cube keeps a shear stress of about 1 GPa, and aged them: it put a vacancy (neutral, and +2) or a proton at each O, or a hydride beside each metal atom, relaxed, undid that and relaxed again, and kept any form that was over 0.04 eV lower with no O–O or metal–metal bond. A wider search can still find lower ones. A sputtered or ALD film isn't made so, and its structure may differ.", "known_errors": "An initial-state shift can have the wrong sign beside a defect: in our first 450 or so defects, r²SCAN's hole added 0.4 to 1.0 eV at a hydroxyl, and took 0.3 to 1.0 eV from a metal with trapped electrons, 0.2 ± 0.1 from a hydride's metal and 0.1 ± 0.2 from an O beside a vacancy. Beside a charged defect that was alone, with no free carriers, the shifts would be roughly 0.2 eV higher for each positive charge and lower for each negative one, which can be 100% of them, and that isn't added. The few drawn atoms leave the zero of the shifts with a hole unsure by about 0.04 eV, or 8% of a shift of 0.5 eV. In five defects' cells, a cutoff of 600 eV or four k-points moved r²SCAN's shifts by at most 0.01 eV, or 2% of their mean size. Between gases, such shifts were within about 5% of those of PySCF with all electrons, though each metal had only two or three gases. No larger cell was tried, and no second code has repeated a film.", "lab_check": "Against hydroxyls' measured O 1s shifts in eight crystalline hydroxides and oxyhydroxides, r²SCAN's were 14% (0.16 eV) off on average, mostly too small, which passes our bar of 25%. LAK's and HSE06's were 12% off. In amorphous InGaZnO₄, ZnGa₂O₄ and ZnAl₂O₄, seven separations of O 1s from a metal's line, less the same in that metal's own oxide, were 92% (0.23 eV) off in r²SCAN, which misses that bar, though the sources themselves scatter by 0.1 to 0.3 eV. The shifts of metal–metal bonds in GaSe and InSe had the right sign and were 33% too small, but are too few for a test. No shift at a vacancy or a hydride was checked.", "series": "XPS shifts: added H atoms in amorphous In–Ga–Zn oxide (In:Ga:Zn = 2:3:1)", "cell": {"name": "cell 3, site 101", "atoms_with_no_defect": "In24 Ga36 Zn12 O102", "side_Å": 12.95, "film's_density_g/cm³": 5.81}, "charge": "−1", "hydrogen_is": "a hydroxyl", "atoms_within_4_Å_of_the_defect_or_described_below,_by_their_numbers_in_this_cell,_xyz_in_Å": "H 174: 0.00 0.00 0.00; O 143: -0.08 0.90 -0.37; O 101: -0.09 -1.56 0.98; O 81: 2.01 -0.64 -0.98; Zn 68: -1.82 1.45 0.12; Ga 52: 1.42 -2.11 0.00; In 15: 0.78 1.11 -2.28; O 78: -1.08 -1.93 -1.66; In 13: 0.63 1.90 2.25; Ga 48: 3.06 0.65 -0.18; O 141: -2.96 0.27 -1.00; Zn 66: -1.80 -2.65 0.05; Ga 40: -2.06 -0.53 -2.40; Ga 32: -0.18 -1.54 2.83; O 162: 2.55 1.63 1.26; O 72: -0.89 0.50 -3.35; O 108: -3.18 -1.60 1.09; O 134: -2.77 2.00 1.61; O 106: 2.89 2.01 -1.57; O 160: 1.36 -3.40 -1.34; Ga 45: 0.18 -2.83 -2.68; O 90: 0.88 -0.40 3.80; O 88: 0.43 3.16 -2.28; O 130: -1.50 3.69 -0.09", "about_this_form": ["In r²SCAN this form's highest filled level lies over the conduction edge or within 0.3 eV of it, so in a larger cell the band may take its electrons.", "Its H is bonded as at charge +1, and metals nearby trap the two further electrons. Except in Ga-rich films with no In, such forms nearly always lie over their site's form at +1 in HSE06, even with the Fermi level at the conduction edge.", "The film doesn't go back once this defect is undone, so its changes include a lasting rearrangement."], "atoms": [{"line": "O 1s of atom 143", "is": "a hydroxyl's O", "neighbours_(and_how_many_O_each_metal_has)": "Zn at 1.88 Å (4 O), In at 2.11 Å (6 O); H at 0.980 Å", "from_the_defect_Å": 0.98, "in_the_perfect_film": "Zn at 1.89 Å (4 O), In at 2.04 Å (4 O), In at 2.20 Å (6 O)", "moved_from_there_Å": 0.58, "initial-state_shift_in_r²SCAN_eV": 0.22, "of_which_the_change_from_the_perfect_film_eV": 0.79, "shift_with_the_hole_eV": {"r²SCAN": 0.7, "LAK": 0.8, "HSE06": 0.66}}, {"line": "In 3d of atom 13", "is": "a metal with a share of the trapped electrons", "neighbours": "O at 2.18, 2.18 and 2.45 Å; nearest metal Zn at 2.77 Å", "from_the_defect_Å": 3.02, "in_the_perfect_film": "O at 2.04, 2.10, 2.14 and 2.17 Å; nearest metal Zn at 3.15 Å", "moved_from_there_Å": 0.73, "s_electrons_gained_in_r²SCAN": 0.31, "initial-state_shift_in_r²SCAN_eV": -0.12, "of_which_the_change_from_the_perfect_film_eV": -0.47, "shift_with_the_hole_eV": {"r²SCAN": -0.86, "LAK": -0.87, "HSE06": -0.94}}], "other_atoms_within_4_Å": {"columns": "the atom (and its neighbours), its distance from the defect in Å, its initial-state shift in r²SCAN, and the change in that from the perfect film, in eV", "rows": ["O 101 (Ga2Zn) 1.84 0.16 -0.02", "O 81 (InGa2) 2.33 -0.02 -0.22", "Zn 68 (4 O) 2.33 -0.07 0.03", "Ga 52 (4 O) 2.55 0.14 -0.09", "In 15 (6 O) 2.65 -0.28 -0.13", "O 78 (Ga2Zn) 2.76 -0.18 -0.04", "Ga 48 (4 O) 3.13 -0.04 0.03", "O 141 (Ga2Zn) 3.13 -0.23 -0.06", "Zn 66 (5 O) 3.20 -0.04 -0.09", "Ga 40 (4 O) 3.20 -0.54 0.05", "Ga 32 (4 O) 3.22 0.14 0.09", "O 162 (In2Ga) 3.28 -0.10 0.12", "O 72 (InGaZn) 3.51 -0.56 -0.02", "O 108 (Ga2Zn, was Ga2Zn2) 3.72 -0.08 -0.34", "O 134 (In2Zn) 3.78 -0.71 -0.43", "O 106 (InGa3) 3.85 0.72 0.28", "O 160 (InGa2) 3.90 0.14 0.07", "Ga 45 (4 O) 3.90 -0.11 -0.07", "O 90 (InGa2) 3.92 0.20 0.13", "O 88 (InGa2) 3.92 -0.59 -0.06", "O 130 (InGaZn2, was InGaZn) 3.99 0.16 0.13"]}, "initial-state_shifts_in_r²SCAN_of_the_cell's_101_O_other_than_a_hydroxyl's": {"mean_change_from_the_perfect_film_of_the_13_within_4_Å_eV": -0.03, "greatest_eV": {"here": 1.06, "at_the_same_sites_in_the_perfect_film": 0.82}, "number_over_+0.8_eV": {"here": 3, "at_the_same_sites_in_the_perfect_film": 3}}, "rough_addition_to_the_shifts_beside_the_defect_if_it_were_alone,_with_no_background_or_free_carriers,_as_a_point_charge_in_the_film's_calculated_static_permittivity_eV": -0.2, "mean_seconds_for_one_hole_on_16_vCPUs,_with_the_last_two_starting_from_r²SCAN's_orbitals": {"the start in PBEsol": 250, "r²SCAN": 392, "LAK": 497, "HSE06": 2899}, "run_times": ["r²SCAN ground state, with core levels and field gradients, in VASP, 2 runs (174 to 175 atoms): 784 to 798 s each on 16 vCPUs (AMD EPYC, Intel Xeon).", "single points with a core hole in r²SCAN, then LAK, then HSE06, in VASP, 2 runs (175 atoms): 3,455 to 4,623 s each on 16 vCPUs (AMD EPYC).", "LAK ground state, with core levels and field gradients, in VASP (175 atoms): 897 s on 16 vCPUs (Intel Xeon).", "HSE06 ground state, with core levels and field gradients, in VASP (175 atoms): 5,005 s on 16 vCPUs (AMD EPYC)."]}